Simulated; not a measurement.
{"formula": "WFeB", "space_group": "P-62m", "property": "electric field gradients and quadrupole couplings", "method": {"name": "r²SCAN", "program": "dft", "known_error": "In our tests on 74 crystals, none a known magnet or with a U, 83 quadrupole couplings lay typically 10% from the measured ones, but small ones can be far off, and in four salts with nearly degenerate d orbitals Fe's Mössbauer splittings were mostly 1.6 to 3 times too large."}, "notes": ["The gradients are for atoms at rest. Vzz is the tensor's principal value of largest size. A coupling is the size of eQVzz/h, for the isotope's tabulated quadrupole moment Q (Stone, IAEA, INDC(NDS)-0833, 2021). A site's number counts its element's sites in the structure's order.", "Spin–orbit coupling is left out, which can move the gradients at and beside W. In our tests it moved some heavy elements' by next to nothing, and Bi's in Bi₂Se₃ by over half.", "We haven't compared a gradient at W with measurement, so the known error doesn't cover it.", "The remaining notes are on the crystal's structure and ground state.", "r²SCAN puts the magnetic metals Cr, Fe and Co too low in energy beside many of their compounds, so one that has been made can seem unstable, most of all where that element is among its competing phases.", "r²SCAN can give a metal moments that are too large, or that the real one lacks, and can choose the wrong order."], "caution": "Some of these results are doubtful; see the notes after them.", "values": {"sites": {"W": {"Vzz_1e21_V_per_m2": 10.9, "asymmetry": 0.07}, "Fe": {"Vzz_1e21_V_per_m2": 2.26, "asymmetry": 0.58}, "B1": {"Vzz_1e21_V_per_m2": -0.16, "asymmetry": 0.17, "Vzz_axis": "along c", "isotope": "11B", "quadrupole_coupling_size_MHz": 0.157, "highest_NQR_line_MHz": 0.079}, "B2": {"Vzz_1e21_V_per_m2": -0.13, "asymmetry": 0.51, "Vzz_axis": "along c", "isotope": "11B", "quadrupole_coupling_size_MHz": 0.132, "highest_NQR_line_MHz": 0.069}}}, "structure": {"cell": {"a": 5.912, "c": 3.097}, "sites": [["W", "3f", 0.4088, 0, 0], ["Fe", "3g", 0.7509, 0, 0.5], ["B", "1a", 0, 0, 0], ["B", "2d", "1/3", "2/3", 0.5]], "relaxed_in": "r²SCAN", "starting_structure": "a calculated one from the Open Quantum Materials Database"}, "ground_state": {"method": "r²SCAN", "program": "dft", "energy_above_hull_meV_per_atom": 29, "magnetic_order": "antiferromagnetic"}, "notes_on_the_results": {"notes": ["By Löwdin's projections, B1's p orbital along the axis of Vzz holds 0.97 electrons, and the two across it 0.98 each on average; B2's p orbital along the axis of Vzz holds 0.94 electrons, and the two across it 0.96 each on average. These counts move charge from anions to cations, so they compare only between sites with like neighbours, and to about 0.03 electron. In our tests an imbalance of under 0.2 electron followed the gradient poorly.", "At W and Fe, a coarser mesh of k-points may change the gradient by up to a quarter, or by 0.04 × 10²¹ V/m² where it is small.", "The gradients are those of the magnetic state, whose order, uneven filling of the orbitals or slight distortion can give a site a gradient or an asymmetry that the structure's symmetry forbids. Where it makes a site's atoms differ, the largest is given. Vzz runs from +9.6 to +10.9 at W and from +1.91 to +2.26 at Fe. An NQR line leaves out the hyperfine field of that order, which would split it.", "The remaining notes are on the crystal's structure and ground state.", "Another structure of this formula, one from the Materials Project in space group Pnma, lies 15 meV per atom below the crystal.", "A non-collinear magnetic order, of which none was calculated, is likely to be lower.", "In its magnetic order, a distortion shifts atoms by up to 0.01 Å, which is averaged out in the structure that is given."]}, "run_times": {"this_property": ["r²SCAN single point with electric field gradients, 2 runs (18 atoms, spin-polarised): 1.9 min (504 k-points) and 3.8 min (1,020 k-points) on 16 vCPUs (Intel Xeon).", "r²SCAN single point (18 atoms, 800 k-points, spin-polarised): 4.5 min on 16 vCPUs (Intel Xeon).", "Together these used 2.7 vCPU-hours."]}}